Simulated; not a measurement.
{"formula": "CaLa2Au8", "space_group": "C2/m", "property": "electric field gradients and quadrupole couplings", "method": {"name": "r²SCAN", "program": "dft", "known_error": "These runs use's own PAW data, which differ from the ground state's."}, "notes": ["The gradients are for atoms at rest. Vzz is the tensor's principal value of largest size. A coupling is the size of eQVzz/h, for the isotope's tabulated quadrupole moment Q (Stone, IAEA, INDC(NDS)-0833, 2021). A site's number counts its element's sites in the structure's order.", "Spin–orbit coupling is left out, which can move the gradients at and beside Au. In our tests it moved some heavy elements' by next to nothing, and Bi's in Bi₂Se₃ by over half."], "caution": "Some of these results are doubtful; see the notes after them.", "structure": {"cell": {"a": 7.948, "b": 15.456, "c": 5.257, "beta": 129.49}, "sites": [["Ca", "2a", 0, 0, 0], ["La", "4h", 0, 0.3156, 0.5], ["Au", "4g", 0, 0.1989, 0], ["Au", "4i", 0.4944, 0, 0.745], ["Au", "8j", 0.225, 0.1292, 0.7392]], "relaxed_in": "r²SCAN", "starting_structure": "a calculated one from the Alexandria database"}, "values": {"sites": {"Ca": {"Vzz_1e21_V_per_m2": 1.98, "asymmetry": 0.74, "isotope": "43Ca", "quadrupole_coupling_size_MHz": 1.96, "highest_NQR_line_MHz": 0.395}, "La": {"Vzz_1e21_V_per_m2": 7.63, "asymmetry": 0.33, "isotope": "139La", "quadrupole_coupling_size_MHz": 38.0, "highest_NQR_line_MHz": 8.05}, "Au1": {"Vzz_1e21_V_per_m2": 21.1, "asymmetry": 0.31, "Vzz_axis": "towards a neighbouring La", "isotope": "197Au", "quadrupole_coupling_size_MHz": 280, "highest_NQR_line_MHz": 142}, "Au2": {"Vzz_1e21_V_per_m2": -31.5, "asymmetry": 0.11, "Vzz_axis": "along c (towards a neighbouring Au)", "isotope": "197Au", "quadrupole_coupling_size_MHz": 417, "highest_NQR_line_MHz": 209}, "Au3": {"Vzz_1e21_V_per_m2": -15.4, "asymmetry": 0.24, "Vzz_axis": "at 21° to its shortest bond (to Au)", "isotope": "197Au", "quadrupole_coupling_size_MHz": 204, "highest_NQR_line_MHz": 103}}}, "ground_state": {"method": "r²SCAN", "program": "dft", "energy_above_hull_meV_per_atom": 33, "magnetic_order": "none"}, "notes_on_the_results": {"notes": ["By Löwdin's projections in the DFT code, Au1's d orbitals hold 9.66 electrons, and dxy + dx²−y² − (dxz + dyz)/2 − dz² is +0.03, with z along the axis of Vzz; Au2's d orbitals hold 9.67 electrons, and dxy + dx²−y² − (dxz + dyz)/2 − dz² is +0.04, with z along the axis of Vzz; Au3's d orbitals hold 9.71 electrons, and dxy + dx²−y² − (dxz + dyz)/2 − dz² is +0.01, with z along the axis of Vzz. These counts move charge from anions to cations, so they compare only between sites with like neighbours, and to about 0.03 electron. A positive imbalance makes Vzz more positive, but uneven p orbitals, which aren't counted, often outweigh it.", "The gradient at Au1, Au2 and Au3 is less sure than the known error says. Those of linear gold(I) were 11 to 38% too small, and those of square-planar gold(III) up to 1.9 mm/s off, most of all where the measured one is near zero.", "At Ca and La, a coarser mesh of k-points may change the gradient by up to a quarter, or by 0.04 × 10²¹ V/m² where it is small."]}, "run_times": {"this_property": ["r²SCAN single point with electric field gradients (11 atoms, 864 k-points): 78 s on 16 vCPUs (Intel Xeon).", "r²SCAN single point with electric field gradients on a coarser k-mesh as a check (11 atoms, 336 k-points): 54 s on 4 vCPUs (Intel Xeon).", "r²SCAN single point (11 atoms, 336 k-points): 22 s on 16 vCPUs (AMD EPYC).", "Together these used 30 vCPU-minutes."]}}